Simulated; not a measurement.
{"formula": "Y2AuZn", "space_group": "P4/mmm", "property": "optical response and colour of a metal", "method": {"name": "r²SCAN", "program": "dft", "known_error": "In our tests on 21 metals, its reflectance near 633 nm missed the measured one by 4 percentage points in the median, but by 19 to 28 in copper, TiN and AuAl₂, and in an earlier test by 38 in VN."}, "notes": ["The spectrum is that of independent particles, without local fields or spin–orbit coupling. The free electrons' damping isn't calculated, but taken as 0.1 eV. The transitions between bands are smeared by 0.1 eV, and their lifetimes, which would smooth peaks and dips, are left out.", "A reflectance is a flat surface's at normal incidence, and the colour is that of its mirror reflection in daylight. They and ε are means over polarisations. The film is free-standing and has that mean ε, and the sunlight is AM1.5G. The sphere is far smaller than the wavelength, and a value for a range is a mean over photon energy. The dip is the lowest clear local minimum from 390 to 750 nm, and its place is only rough.", "r²SCAN puts the filled d bands of Au too high, so any transitions from them begin too low, in a true metal by some tenths of an eV.", "The lowest plasmon is taken as the first energy at which ε₁ rises through zero with an ε₂ under 2, or under 5 if that zero is sharp. The strongest peak of energy loss can lie far higher. Over 8 eV ε₁ often grazes zero, so the plasmon can be many eV wide, and another zero could have counted. Its energy hasn't been tested against measurement."], "structure": {"cell": {"a": 5.038, "c": 3.594}, "sites": [["Y", "2e", 0, 0.5, 0.5], ["Au", "1a", 0, 0, 0], ["Zn", "1c", 0.5, 0.5, 0]], "relaxed_in": "r²SCAN", "starting_structure": "a calculated one from the Alexandria database"}, "values": {"unscreened_plasma_energy_of_free_electrons_eV": 3.95, "least_unscreened_plasma_energy_over_polarisations_eV": 3.6, "polarisation_of_plasmon_and_onset": "along c", "lowest_plasmon_eV": 12.25, "interband_onset_eV": null, "reflectance_percent": {"450 nm": 43, "550 nm": 43, "633 nm": 48, "650 nm": 49}, "permittivity_at_633_nm": {"ε1": -1.8, "ε2": 12}, "dip_in_reflectance": {"wavelength_nm": 410, "reflectance_percent": 41}, "interband_ε2": {"0.5 eV": 89, "0.75 eV": 48, "1 eV": 20, "1.25 eV": 16, "1.5 eV": 15, "2 eV": 11, "3 eV": 10, "5 eV": 4.9}, "plasmonic_quality_−ε1/ε2_at_633_nm": 0.15, "colour_CIELAB": {"L*": 72, "a*": 3, "b*": 2, "C*": 4}, "sunlight_absorbed_by_an_opaque_piece_percent": 44, "daylight_through_a_10_nm_film_percent": 38, "width_of_hyperbolic_range_eV": 0.0, "absorption_of_a_small_sphere_in_water_um2_per_um3": {"400 to 700 nm": 21, "700 to 1350 nm": 8.1}, "mean_interband_ε2_from_800_to_2500_nm": 33}, "ground_state": {"method": "r²SCAN", "program": "dft", "energy_above_hull_meV_per_atom": 17, "magnetic_order": "none"}, "notes_on_the_results": {"notes": ["The free electrons' plasma energy is 3.95 eV (3.6 across c and 4.6 along c). The plasmon is given for light polarised along c, where the crystal conducts best. That polarisation's ε₁ first rises through zero at 2.10 eV, but with an ε₂ of 9.8 that is too damped to count as a plasmon. The lowest zero that is sharp, or has little loss, is the plasmon at 12.25 eV.", "Up to 8 eV, the mean ε₂ of the transitions between bands has a local peak of 6.7 at 6.4 eV. For light polarised along c, the ε₂ of the transitions between bands is already over 1 at 0.3 eV, the lowest energy that is looked at, so no onset is given. A clear window, in which it stays under 1 just above the plasmon, is looked for only where the plasmon lies under 5 eV.", "At 633 nm, depending on the polarisation, it reflects 50% across c and 46% along c, a contrast of 4 points.", "Between 0.5 and 5 eV, a small sphere of it in water absorbs with its most prominent peak at 4.80 eV, where its cross-section for each volume is 87 μm² per μm³ and ε is −2.2 + 5.2i for the polarisation that absorbs most. The sphere's plasmon needs ε₁ near −3.5 and a small ε₂.", "From 3.21 eV to 3.64 eV, ε₁ is negative for one polarisation and positive for another, and that is the widest of several such stretches. But to count as hyperbolic it has to be larger in size than ε₂ in both, and no such range is 0.05 eV wide. Within that stretch it comes nearest at 3.36 eV, where ε is −0.93 + 9.8i across c and 1.5 + 11i along c."]}, "run_times": {"this_property": ["r²SCAN single point with independent-particle optics (4 atoms, 648 k-points, 324-point k-mesh for the optics, 65 bands, k·p interpolation between the k-points): 32 s on 4 vCPUs (AMD EPYC)."]}}